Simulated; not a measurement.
{"formula": "Y5Pa2O12", "space_group": "C2/m", "property": "magnetic ground state among collinear orders", "method": {"name": "r²SCAN", "program": "dft", "known_error": "On compounds of Ce, Yb and the actinides in our tests, it told rightly whether a magnet has a net moment or is an antiferromagnet in 29 of 41, and gave moments to 30 of 43 that have no magnetic order. Its competing phases and elements may have used any of our builds. Put on one zero, their energies agreed within 0.13 meV per atom in nine of ten, but about one magnetic run in fifty ended in another state."}, "notes": ["The moments are spins alone, and a site's is that within a sphere whose radius is about 0.4 of its atom's shortest bond.", "The values with spin–orbit coupling rest on a further run, with no atom moved and the spins started along c. All the others leave it out.", "Few compounds of Pa have been made, so a missing competing phase is likelier than usual.", "A partly filled 5f shell has several states in r²SCAN, and a calculation can end in one that is up to 0.1 eV per atom above the lowest, with another gap and another ranking of the magnetic orders.", "The moments on protactinium are the spins alone, without the orbital moment, which opposes the spin and is usually as large or larger. The real moments on protactinium, and their order, may be quite different, or they may vanish.", "r²SCAN puts the filled 5f levels of protactinium too high and the empty ones too low, so the real gap may be much wider than r²SCAN's, as it was by 1.5 to 2 eV in our tests of three dioxides.", "With spin–orbit coupling a gap in r²SCAN is usually too narrow, so it needn't be nearer the real one than the gap without."], "caution": "Some of these results are doubtful; see the notes after them.", "values": {"magnetic_order": "ferromagnetic", "kind_of_order_is_decided_in_this_method": false, "net_moment_μB_per_formula_unit": 1.0, "magnetisation_T": 0.041, "site_moments_μB": {"Pa": 0.32}, "with_spin_orbit": {"sizes_of_spin_moments_μB": {"Pa": 0.3}, "net_spin_moment_μB_per_formula_unit": 0.98}, "without_it_on_the_same_k_points": {"sizes_of_spin_moments_μB": {"Pa": 0.32}, "net_spin_moment_μB_per_formula_unit": 1.0}, "list_of_orders": [{"order": "spins opposed in none of the Pa–Pa pairs at 3.37 Å, all at 6.21 Å and none at 7.78 Å", "energy_meV_per_magnetic_atom": -0.2}, {"order": "spins opposed in all of the Pa–Pa pairs at 3.37 Å, half at 6.21 Å and all at 7.78 Å", "energy_meV_per_magnetic_atom": -0.2}, {"order": "spins opposed in all of the Pa–Pa pairs at 3.37 Å, half at 6.21 Å and none at 7.78 Å", "energy_meV_per_magnetic_atom": -0.1}, {"order": "spins opposed in none of the Pa–Pa pairs at 3.37 Å, all at 6.21 Å and all at 7.78 Å", "energy_meV_per_magnetic_atom": -0.1}, {"order": "parallel spins", "energy_meV_per_magnetic_atom": 0}]}, "structure": {"cell": {"a": 12.413, "b": 6.18, "c": 7.778, "beta": 107.82}, "sites": [["Y", "2a", 0, 0, 0], ["Y", "4i", 0.2944, 0, 0.1353], ["Y", "4i", 0.3118, 0, 0.7083], ["Pa", "4h", 0, 0.2276, 0.5], ["O", "4i", 0.0218, 0, 0.2901], ["O", "4i", 0.4925, 0, 0.6842], ["O", "8j", 0.1514, 0.2554, 0.0586], ["O", "8j", 0.1773, 0.2631, 0.6151]], "relaxed_in": "r²SCAN", "starting_structure": "a guess, made by putting other elements into a known structure and scaling its cell"}, "ground_state": {"method": "r²SCAN", "program": "dft", "energy_above_hull_meV_per_atom": 240}, "notes_on_the_results": {"notes": ["By their coarse meshes of k-points, the list's energies can be several meV off.", "The lowest orders that were compared lie within 1 meV per magnetic atom of each other, so in this method the crystal would order only below about 10 K, if at all, unless other pairs of spins couple more strongly.", "The magnetic order is undecided, since the lowest states are too close to rank with confidence. One of them has opposed spins and no net moment, and the values are for another.", "No state is clearly lower than this one, of those found from 13 collinear starts. The list's distances and energies, per Pa, are from rougher runs with fewer k-points, on the structure relaxed from parallel spins. With the full k-points, and relaxed only where that promised a gain, the best other state lies 0.2 meV per Pa lower. That is so slight that parallel spins are shown by convention. In the rougher runs, an opposed order at −0.1 meV per Pa has a gap in r²SCAN that is 0.06 eV wider than parallel spins'. The list leaves out further states, from 0.0 up."]}}